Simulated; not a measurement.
{"formula": "HgCl2", "space_group": "Pnma", "property": "relaxed structure and ground state", "method": {"name": "PBE+D3", "program": "dft", "in_general": "The crystal is relaxed with density functional theory in a plane-wave PAW code, using PBE+D3, with spin. That is PBE, a GGA functional, with the D3(BJ) correction for dispersion forces. DFT starts from a learned potential's guess (PET-MAD or PET-OMat) where that lies near the starting structure, and from the starting structure too where the guess goes far. A few collinear magnetic orders are tried wherever a moment survives, and the relaxation keeps the starting symmetry unless such an order lowers it. All this is at 0 K, for perfectly ordered crystals, without zero-point energy, spin–orbit coupling or a Hubbard U."}, "values": {"volume_Å3_per_atom": 27.74, "density_g_per_cm3": 5.42, "formation_energy_eV_per_atom": -0.729, "band_gap_eV": 2.78, "least_direct_gap_eV": 2.78, "magnetic_order": "none"}, "structure": {"cell": {"a": 12.69, "b": 6.042, "c": 4.341}, "sites": [["Hg", "4c", 0.128, 0.25, 0.0395], ["Cl", "4c", 0.2714, 0.25, 0.3679], ["Cl", "4c", 0.4862, 0.25, 0.7938]], "relaxed_in": "PBE+D3", "starting_structure": "a measured one from the Crystallography Open Database", "before_relaxation": {"space_group": "Pnma", "cell": {"a": 12.735, "b": 5.963, "c": 4.325}, "sites": [["Hg", "4c", 0.126, 0.25, 0.05], ["Cl", "4c", 0.255, 0.25, 0.406], ["Cl", "4c", 0.496, 0.25, 0.806]]}}, "measured": ["Measured at an unlisted temperature: a = 12.735 Å, b = 5.963 Å and c = 4.325 Å (Wyckoff, Crystal Structures, volume 1, 1963; COD 9009212). The relaxed volume is 1.3% larger. In the measured cell, the relaxed fractional coordinates put every atom within 0.27 Å of its measured place."], "notes_on_the_results": {"notes": ["Relaxed HgCl₂: space group Pnma, 12 atoms in the primitive cell, 27.74 Å³ per atom, 5.42 g/cm³", "Neighbours: Hg has 2 Cl at 2.31 Å (179° apart) [4 more Cl at 3.36 to 3.44 Å]. Cl1 has 1 Hg at 2.31 Å. Cl2 has 1 Hg at 2.31 Å.", "The strongest bonds, judged by their lengths, form separate HgCl₂ groups, and the shortest contact between those is Cl–Cl at 3.29 Å.", "DFT ends in this structure both from the starting structure and from a learned potential's guess.", "Formation energy: −0.729 eV per atom, from bcc Hg (space group Im-3m; PBE+D3 puts this form 10 meV per atom lower than α-Hg) and Cl₂ molecules.", "Magnetism: no moments survive from a start with parallel spins.", "Band gap (PBE+D3): 2.78 eV, direct, at Γ."]}, "run_times": {"this_calculation": ["PBE+D3 single point, 2 runs (12 atoms, spin-polarised): 19 s (24 k-points) and 19 s (36 k-points) on 4 vCPUs.", "PBE+D3 relaxation, 3 runs (12 atoms, 24 k-points): from 28 s (6 steps) to 74 s (11 steps) on 4 vCPUs, summing to 2.3 min.", "PBE+D3 relaxation (12 atoms, 120 k-points, 2 steps): 5 s on 16 vCPUs (AMD EPYC).", "PBE+D3 single point with band energies, 2 runs (12 atoms, 30 k-points): 6 s (bands at 4 k-points) and 23 s (bands at 72 k-points) on 4 vCPUs (Intel Xeon).", "s-dftd3, D3 dispersion energies at several volumes (12 atoms): 1 s on 4 vCPUs (Intel Xeon).", "Together these used 15 vCPU-minutes."]}}